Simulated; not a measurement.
{"formula": "Pd5Ga2", "space_group": "Pnma", "property": "plasma frequency and Fermi velocity", "method": {"name": "r²SCAN", "program": "The DFT code and BoltzTraP2 26.3.1", "known_error": "In our tests on 28 metals, its plasma frequencies missed the measured ones by 13% in the median and were mostly too high, most of all in the magnets Fe and FeSn, at 1.7 and 2.6 times the measured."}, "notes": ["BoltzTraP2 interpolated the bands from 1584 irreducible k-points. The sums over the Fermi surface are at 300 K, without spin–orbit coupling. The plasma frequency is Drude's, unscreened. All electrons are taken to have one mean free path λ, which isn't calculated. Correlations that make electrons heavier are left out."], "values": {"plasma_frequency_eV": 3.0, "rms_fermi_velocity_1e5_m_per_s": 4.5, "resistivity_times_mean_free_path_1e-16_ohm_m2": 26.0, "lowest_plasma_frequency_eV": 2.71, "highest_plasma_frequency_eV": 3.16, "resistivity_times_mean_free_path_along_best_axis_1e-16_ohm_m2": 23.8, "resistivity_times_mean_free_path_along_worst_axis_1e-16_ohm_m2": 29.5}, "structure": {"cell": {"a": 5.459, "b": 4.078, "c": 18.442}, "sites": [["Pd", "4c", 0.0334, 0.25, 0.0874], ["Pd", "4c", 0.0356, 0.25, 0.3815], ["Pd", "4c", 0.1421, 0.25, 0.2332], ["Pd", "4c", 0.1627, 0.25, 0.8201], ["Pd", "4c", 0.1687, 0.25, 0.5307], ["Ga", "4c", 0.1653, 0.25, 0.6763], ["Ga", "4c", 0.2034, 0.25, 0.9561]], "relaxed_in": "r²SCAN", "starting_structure": "a measured one from the Crystallography Open Database"}, "ground_state": {"method": "r²SCAN", "program": "dft", "energy_above_hull_meV_per_atom": 1, "magnetic_order": "none"}, "notes_on_the_results": {"notes": ["The plasma frequency is 3.16 eV along c, 3.12 along b and 2.71 along a, with a root mean square of 3.00. On their own k-mesh, these sums have 0.25 states per eV and atom at the Fermi level.", "The resistivity times λ is 23.8 × 10⁻¹⁶ Ω m² along b, 25.5 along c and 29.5 along a, with a harmonic mean of 26.0."]}, "run_times": {"this_property": ["r²SCAN single point with band energies, 13 runs (28 atoms, 120 k-points): from 34 s (bands at 45 k-points) to 2.5 min (bands at 320 k-points) on 16 vCPUs (AMD EPYC), summing to 23 min.", "BoltzTraP2, band interpolation and Boltzmann transport, 5 runs (28 atoms): from 3 s (13 bands, 45 irreducible k-points) to 14 s (14 bands, 1,584 irreducible k-points) on 4 vCPUs (Intel Xeon), summing to 28 s.", "Together these used 6.1 vCPU-hours."]}}